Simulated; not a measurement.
{"formula": "Hf4GaP", "space_group": "P4/mcc", "property": "plasma frequency and Fermi velocity", "method": {"name": "r²SCAN", "program": "The DFT code and BoltzTraP2 26.3.1", "known_error": "In our tests on 28 metals, its plasma frequencies missed the measured ones by 13% in the median and were mostly too high, most of all in the magnets Fe and FeSn, at 1.7 and 2.6 times the measured."}, "notes": ["BoltzTraP2 interpolated the bands from 1504 irreducible k-points. The sums over the Fermi surface are at 300 K, without spin–orbit coupling. The plasma frequency is Drude's, unscreened. All electrons are taken to have one mean free path λ, which isn't calculated. Correlations that make electrons heavier are left out."], "values": {"plasma_frequency_eV": 3.32, "rms_fermi_velocity_1e5_m_per_s": 4.63, "resistivity_times_mean_free_path_1e-16_ohm_m2": 23.1, "lowest_plasma_frequency_eV": 2.53, "highest_plasma_frequency_eV": 4.5, "resistivity_times_mean_free_path_along_best_axis_1e-16_ohm_m2": 13.9, "resistivity_times_mean_free_path_along_worst_axis_1e-16_ohm_m2": 34.6}, "structure": {"cell": {"a": 6.514, "c": 5.243}, "sites": [["Hf", "8m", 0.1619, 0.3491, 0], ["Ga", "2a", 0, 0, 0.25], ["P", "2c", 0.5, 0.5, 0.25]], "relaxed_in": "r²SCAN", "starting_structure": "a calculated one, made by putting other elements into a structure from the Materials Project or the Crystallography Open Database and relaxing it with the learned potential PET-OMat"}, "ground_state": {"method": "r²SCAN", "program": "dft", "energy_above_hull_meV_per_atom": 30, "magnetic_order": "none"}, "notes_on_the_results": {"notes": ["The plasma frequency is 2.53 eV in the ab plane and 4.50 along c, with a root mean square of 3.32. On their own k-mesh, these sums have 0.36 states per eV and atom at the Fermi level.", "The resistivity times λ is 34.6 × 10⁻¹⁶ Ω m² in the ab plane and 13.9 along c, with a harmonic mean of 23.1.", "The remaining notes are on the crystal's structure and ground state.", "The crystal lies 30 meV per atom above another structure of this formula, one built by analogy with a form of Hf₄GaGe, in space group I422."]}, "run_times": {"this_property": ["r²SCAN single point with band energies (12 atoms, 180 k-points, bands at 42 k-points): 27 s on 4 vCPUs (Intel Xeon).", "r²SCAN single point with band energies, 8 runs (12 atoms, 180 k-points): from 9 s (bands at 100 k-points) to 94 s (bands at 1,504 k-points) on 16 vCPUs (Intel Xeon), summing to 5.4 min.", "BoltzTraP2, band interpolation and Boltzmann transport, 5 runs (12 atoms, 10 bands): from 3 s (236 irreducible k-points) to 18 s (1,504 irreducible k-points) on 4 vCPUs (AMD EPYC), summing to 38 s.", "Together these used 91 vCPU-minutes."]}}